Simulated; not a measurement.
{"formula": "Rb3NaOs2O8", "space_group": "P-3m1", "property": "a calculation that gave no result", "of": {"calculation": "magnetocrystalline anisotropy", "settings": {"functional": "r2SCAN", "self-consistent": false}}, "method": {"name": "magnetocrystalline anisotropy, for the crystal as relaxed in r²SCAN", "program": "dft"}, "notes": ["The remaining notes are on the crystal's structure and ground state.", "With spin–orbit coupling a gap in r²SCAN is usually too narrow, so it needn't be nearer the real one than the gap without.", "The magnetic orders were compared without spin–orbit coupling, which is strong on Os, and can change which is lowest.", "r²SCAN can choose the wrong magnetic order, or give one to a crystal that really has none."], "caution": "The crystal's structure or ground state is in some doubt; see the notes after the results.", "structure": {"cell": {"a": 6.072, "c": 7.948}, "sites": [["Rb", "1a", 0, 0, 0], ["Rb", "2d", "1/3", "2/3", 0.3501], ["Na", "1b", 0, 0, 0.5], ["Os", "2d", "1/3", "2/3", 0.7863], ["O", "2d", "1/3", "2/3", 0.0085], ["O", "6i", 0.1768, 0.8232, 0.6938]], "relaxed_in": "r²SCAN", "starting_structure": "a calculated one, made by putting other elements into a structure from the Materials Project or the Crystallography Open Database and relaxing it with the learned potential PET-OMat"}, "ground_state": {"method": "r²SCAN", "program": "dft", "energy_above_hull_meV_per_atom": 53, "magnetic_order": "antiferromagnetic"}, "notes_on_the_results": {"notes": ["The anisotropy is not settled, since second variation couldn't be solved, and self-consistent runs alone aren't made for an order of so low a symmetry. The finest k-mesh has 18 points, with a smearing of 0.05 eV.", "The remaining notes are on the crystal's structure and ground state.", "Without a U, the gap in r²SCAN of a compound with moments on an open d shell can be several times too narrow."]}, "run_times": {"this_calculation": ["r²SCAN single point with force-theorem magnetic anisotropy, stopped by an error (28 atoms, 18 k-points, spin-polarised): 69 s on 16 vCPUs (Intel Xeon).", "r²SCAN single point (28 atoms, 18 k-points, spin-polarised): 20 s on 16 vCPUs (Intel Xeon).", "pymatgen, Ewald sums of magnetic dipoles: 1 s on 4 vCPUs (AMD EPYC).", "Together these used 24 vCPU-minutes."]}}